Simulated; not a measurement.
{"formula": "Ca2Ru2O7", "space_group": "Ima2", "property": "infrared spectrum", "method": {"name": "r²SCAN, from the harmonic vibrations at Γ and the Born charges, with those charges from Berry phases, and with the electronic permittivity in HSE06", "program": "dft", "known_error": "In our tests of r²SCAN on 200 measured infrared and Raman lines of 41 crystals, half of the frequencies were within 1.6% and nine in ten within 7%, soft ones worst, but no intensity was compared with a measurement; none of those tests was on a magnet."}, "notes": ["In our tests HSE06's electronic permittivity was 5% below the measured one in MnO, and 7 to 25% below PBEsol+U's in four oxides.", "By symmetry, the optical modes are 14A2, seen in Raman spectra alone; and 16A1 + 15B1 + 18B2, seen in both Raman and infrared spectra.", "Only a few kinds of bond are examined in naming a mode's motion, so it may also stretch others.", "The lines are at their harmonic, transverse frequencies. Stability away from Γ wasn't calculated. Intensities are areas, averaged over directions and for a mole of the formula as it's written. A relative one has the largest as 100, and is null where symmetry forbids the line. Brackets give the direction of the field that is absorbed. Only the main shares of the kinetic energy are given.", "The remaining notes are on the crystal's structure and ground state.", "r²SCAN can choose the wrong magnetic order, or give one to a crystal that really has none."], "caution": "The crystal's structure or ground state is in some doubt; see the notes after the results.", "values": {"infrared_active_lines": 49, "strongest_line_cm-1": 555, "its_intensity_km_per_mol": 3663, "total_intensity_km_per_mol": 22955, "highest_polar_longitudinal_frequency_cm-1": 820, "lines": [{"frequency_cm-1": 74, "symmetry": "B2 (∥ b)", "relative_intensity": 0, "raman_active": true, "kinetic_energy": "Ca 94%"}, {"frequency_cm-1": 83, "symmetry": "A1 (∥ c)", "relative_intensity": 0, "raman_active": true, "kinetic_energy": "Ca 96%"}, {"frequency_cm-1": 98, "symmetry": "B1 (∥ a)", "relative_intensity": 4, "raman_active": true, "kinetic_energy": "Ca 79%"}, {"frequency_cm-1": 108, "symmetry": "B2 (∥ b)", "relative_intensity": 19, "raman_active": true, "kinetic_energy": "Ca 71%, O 27%"}, {"frequency_cm-1": 125, "symmetry": "A2", "relative_intensity": null, "raman_active": true, "kinetic_energy": "Ru 65%, Ca 22%"}, {"frequency_cm-1": 126, "symmetry": "B1 (∥ a)", "relative_intensity": 0, "raman_active": true, "kinetic_energy": "Ca 44%, Ru 35%, O 21%"}, {"frequency_cm-1": 129, "symmetry": "A2", "relative_intensity": null, "raman_active": true, "kinetic_energy": "Ca 63%, Ru 28%"}, {"frequency_cm-1": 138, "symmetry": "B2 (∥ b)", "relative_intensity": 7, "raman_active": true, "kinetic_energy": "Ru 80%"}, {"frequency_cm-1": 143, "symmetry": "A1 (∥ c)", "relative_intensity": 0, "raman_active": true, "kinetic_energy": "Ru 66%, Ca 19%, O 15%"}, {"frequency_cm-1": 145, "symmetry": "B1 (∥ a)", "relative_intensity": 0, "raman_active": true, "kinetic_energy": "O 74%, Ru 18%"}, {"frequency_cm-1": 155, "symmetry": "A2", "relative_intensity": null, "raman_active": true, "kinetic_energy": "O 90%"}, {"frequency_cm-1": 160, "symmetry": "A1 (∥ c)", "relative_intensity": 0, "raman_active": true, "kinetic_energy": "Ca 54%, Ru 44%"}, {"frequency_cm-1": 165, "symmetry": "B1 (∥ a)", "relative_intensity": 0, "raman_active": true, "kinetic_energy": "O 47%, Ru 27%, Ca 26%"}, {"frequency_cm-1": 184, "symmetry": "A2", "relative_intensity": null, "raman_active": true, "kinetic_energy": "Ca 54%, Ru 28%, O 18%"}, {"frequency_cm-1": 187, "symmetry": "A1 (∥ c)", "relative_intensity": 3, "raman_active": true, "kinetic_energy": "Ca 77%, Ru 16%"}, {"frequency_cm-1": 188, "symmetry": "B2 (∥ b)", "relative_intensity": 1, "raman_active": true, "kinetic_energy": "Ca 39%, O 36%, Ru 25%"}, {"frequency_cm-1": 203, "symmetry": "A2", "relative_intensity": null, "raman_active": true, "kinetic_energy": "O 93%"}, {"frequency_cm-1": 214, "symmetry": "B2 (∥ b)", "relative_intensity": 5, "raman_active": true, "kinetic_energy": "Ca 44%, Ru 34%, O 22%"}, {"frequency_cm-1": 223, "symmetry": "B1 (∥ a)", "relative_intensity": 0, "raman_active": true, "kinetic_energy": "O 47%, Ca 35%, Ru 18%"}, {"frequency_cm-1": 224, "symmetry": "A1 (∥ c)", "relative_intensity": 3, "raman_active": true, "kinetic_energy": "O 64%, Ru 30%"}, {"frequency_cm-1": 252, "symmetry": "A2", "relative_intensity": null, "raman_active": true, "kinetic_energy": "O 38%, Ca 38%, Ru 24%"}, {"frequency_cm-1": 253, "symmetry": "B2 (∥ b)", "relative_intensity": 4, "raman_active": true, "kinetic_energy": "Ca 56%, O 34%"}, {"frequency_cm-1": 258, "symmetry": "B1 (∥ a)", "relative_intensity": 50, "raman_active": true, "kinetic_energy": "O 44%, Ru 29%, Ca 28%"}, {"frequency_cm-1": 262, "symmetry": "A1 (∥ c)", "relative_intensity": 0, "raman_active": true, "kinetic_energy": "O 75%, Ru 20%"}, {"frequency_cm-1": 280, "symmetry": "B2 (∥ b)", "relative_intensity": 0, "raman_active": true, "kinetic_energy": "O 96%"}, {"frequency_cm-1": 289, "symmetry": "B1 (∥ a)", "relative_intensity": 0, "raman_active": true, "kinetic_energy": "O 96%"}, {"frequency_cm-1": 303, "symmetry": "A1 (∥ c)", "relative_intensity": 48, "raman_active": true, "kinetic_energy": "O 76%"}, {"frequency_cm-1": 306, "symmetry": "B1 (∥ a)", "relative_intensity": 1, "raman_active": true, "kinetic_energy": "O 89%"}, {"frequency_cm-1": 315, "symmetry": "B2 (∥ b)", "relative_intensity": 0, "raman_active": true, "kinetic_energy": "O 72%, Ru 22%"}, {"frequency_cm-1": 316, "symmetry": "A2", "relative_intensity": null, "raman_active": true, "kinetic_energy": "O 94%"}, {"frequency_cm-1": 319, "symmetry": "A1 (∥ c)", "relative_intensity": 7, "raman_active": true, "kinetic_energy": "O 97%"}, {"frequency_cm-1": 320, "symmetry": "B2 (∥ b)", "relative_intensity": 0, "raman_active": true, "kinetic_energy": "O 76%, Ru 19%"}, {"frequency_cm-1": 327, "symmetry": "A2", "relative_intensity": null, "raman_active": true, "kinetic_energy": "O 97%"}, {"frequency_cm-1": 352, "symmetry": "B1 (∥ a)", "relative_intensity": 2, "raman_active": true, "kinetic_energy": "O 94%"}, {"frequency_cm-1": 356, "symmetry": "A1 (∥ c)", "relative_intensity": 0, "raman_active": true, "kinetic_energy": "O 88%"}, {"frequency_cm-1": 360, "symmetry": "B2 (∥ b)", "relative_intensity": 12, "raman_active": true, "kinetic_energy": "O 57%, Ru 36%"}, {"frequency_cm-1": 373, "symmetry": "B1 (∥ a)", "relative_intensity": 25, "raman_active": true, "kinetic_energy": "O 55%, Ru 35%"}, {"frequency_cm-1": 376, "symmetry": "A2", "relative_intensity": null, "raman_active": true, "kinetic_energy": "O 99%"}, {"frequency_cm-1": 377, "symmetry": "B2 (∥ b)", "relative_intensity": 18, "raman_active": true, "kinetic_energy": "Ru 39%, O 36%, Ca 25%"}, {"frequency_cm-1": 387, "symmetry": "B1 (∥ a)", "relative_intensity": 26, "raman_active": true, "kinetic_energy": "O 69%, Ca 21%"}, {"frequency_cm-1": 417, "symmetry": "B1 (∥ a)", "relative_intensity": 13, "raman_active": true, "kinetic_energy": "O 60%, Ru 27%"}, {"frequency_cm-1": 422, "symmetry": "A2", "relative_intensity": null, "raman_active": true, "kinetic_energy": "O 69%, Ru 29%"}, {"frequency_cm-1": 428, "symmetry": "B2 (∥ b)", "relative_intensity": 6, "raman_active": true, "kinetic_energy": "O 83%"}, {"frequency_cm-1": 431, "symmetry": "A1 (∥ c)", "relative_intensity": 23, "raman_active": true, "kinetic_energy": "O 77%, Ru 22%"}, {"frequency_cm-1": 447, "symmetry": "B2 (∥ b)", "relative_intensity": 17, "raman_active": true, "kinetic_energy": "O 71%, Ru 16%"}, {"frequency_cm-1": 458, "symmetry": "A1 (∥ c)", "relative_intensity": 24, "raman_active": true, "kinetic_energy": "O 89%"}, {"frequency_cm-1": 460, "symmetry": "B2 (∥ b)", "relative_intensity": 10, "raman_active": true, "kinetic_energy": "O 71%, Ru 27%"}, {"frequency_cm-1": 463, "symmetry": "A1 (∥ c)", "relative_intensity": 20, "raman_active": true, "kinetic_energy": "O 91%"}, {"frequency_cm-1": 467, "symmetry": "A2", "relative_intensity": null, "raman_active": true, "kinetic_energy": "O 86%"}, {"frequency_cm-1": 499, "symmetry": "B1 (∥ a)", "relative_intensity": 25, "raman_active": true, "kinetic_energy": "O 76%, Ru 20%", "motion": "stretches Ru–O"}, {"frequency_cm-1": 530, "symmetry": "B2 (∥ b)", "relative_intensity": 75, "raman_active": true, "kinetic_energy": "O 83%", "motion": "stretches Ru–O"}, {"frequency_cm-1": 539, "symmetry": "B1 (∥ a)", "relative_intensity": 57, "raman_active": true, "kinetic_energy": "O 93%", "motion": "stretches Ru–O"}, {"frequency_cm-1": 553, "symmetry": "B2 (∥ b)", "relative_intensity": 0, "raman_active": true, "kinetic_energy": "O 92%", "motion": "stretches Ru–O"}, {"frequency_cm-1": 555, "symmetry": "A1 (∥ c)", "relative_intensity": 100, "raman_active": true, "kinetic_energy": "O 92%", "motion": "stretches Ru–O"}, {"frequency_cm-1": 572, "symmetry": "A2", "relative_intensity": null, "raman_active": true, "kinetic_energy": "O 98%", "motion": "stretches Ru–O"}, {"frequency_cm-1": 597, "symmetry": "A2", "relative_intensity": null, "raman_active": true, "kinetic_energy": "O 97%", "motion": "stretches Ru–O"}, {"frequency_cm-1": 620, "symmetry": "A1 (∥ c)", "relative_intensity": 0, "raman_active": true, "kinetic_energy": "O 100%", "motion": "stretches Ru–O"}, {"frequency_cm-1": 641, "symmetry": "B1 (∥ a)", "relative_intensity": 15, "raman_active": true, "kinetic_energy": "O 99%", "motion": "stretches Ru–O"}, {"frequency_cm-1": 670, "symmetry": "B2 (∥ b)", "relative_intensity": 2, "raman_active": true, "kinetic_energy": "O 99%", "motion": "stretches Ru–O"}, {"frequency_cm-1": 673, "symmetry": "A1 (∥ c)", "relative_intensity": 2, "raman_active": true, "kinetic_energy": "O 97%", "motion": "stretches Ru–O"}, {"frequency_cm-1": 756, "symmetry": "A2", "relative_intensity": null, "raman_active": true, "kinetic_energy": "O 100%", "motion": "stretches Ru–O"}, {"frequency_cm-1": 782, "symmetry": "A1 (∥ c)", "relative_intensity": 0, "raman_active": true, "kinetic_energy": "O 100%", "motion": "stretches Ru–O"}, {"frequency_cm-1": 820, "symmetry": "B2 (∥ b)", "relative_intensity": 0, "raman_active": true, "kinetic_energy": "O 100%", "motion": "stretches Ru–O"}]}, "structure": {"cell": {"a": 10.087, "b": 7.385, "c": 7.158}, "sites": [["Ca", "4a", 0, 0, 0], ["Ca", "4b", 0.25, 0.2316, 0.2523], ["Ru", "4a", 0, 0, 0.5037], ["Ru", "4b", 0.25, 0.7497, 0.7536], ["O", "4b", 0.25, 0.6631, 0.5013], ["O", "8c", 0.0949, 0.229, 0.5], ["O", "8c", 0.1173, 0.57, 0.2031], ["O", "8c", 0.1186, 0.5609, 0.7931]], "relaxed_in": "r²SCAN", "starting_structure": "a guess, made by putting other elements into another crystal's structure, and relaxing or resizing it with learned potentials"}, "ground_state": {"method": "r²SCAN", "program": "dft", "energy_above_hull_meV_per_atom": 0, "magnetic_order": "antiferromagnetic"}, "notes_on_the_results": {"notes": ["The Born charges, as means over directions and each element's atoms, are 2.66 for Ca, 7.97 for Ru and −3.04 for O. A line's dipole needn't follow from the mean Born charges, since their principal values run from 1.57 to 3.48 for Ca, from 5.34 to 10.15 for Ru and from −7.52 to −1.10 for O.", "The remaining notes are on the crystal's structure and ground state.", "The crystal's relaxation began in space group Imma with 22 atoms in the primitive cell, and didn't keep that symmetry.", "Without a U, the gap in r²SCAN of a compound with moments on an open d shell can be several times too narrow.", "The ground state leaves out spin–orbit coupling, which is strong on Ru, and can change or remove the moments, and with them the order and any gap."]}, "run_times": {"this_property": ["r²SCAN finite-difference Γ-point phonons with their ground state (44 atoms, 72 k-points, spin-polarised): 2.6 h on 16 vCPUs (AMD EPYC).", "r²SCAN single point with Berry-phase polarisation, 37 runs (44 atoms, 120 k-points, spin-polarised): 7.5 to 22 min each on 16 vCPUs (AMD EPYC), summing to 7.2 h.", "HSE06 single point (44 atoms, 3×3×3 k-mesh, spin-polarised): 2.6 min on 16 vCPUs (AMD EPYC).", "HSE06 DFPT permittivity and Born charges with their ground state (44 atoms, 3×3×3 k-mesh, further k-points of its own for the field's response, spin-polarised): 27 min on 32 vCPUs (AMD EPYC).", "Together these used 172 vCPU-hours."]}}